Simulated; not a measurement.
{"formula": "SrDy2O4", "space_group": "Pnma", "property": "band gap", "method": {"name": "HSE06, without phonons or spin–orbit coupling", "program": "our DFT code"}, "notes": ["Real 4f levels can lie within the gap, and absorb light below it.", "The remaining notes are on the crystal's structure and ground state.", "Dy is calculated as trivalent, with its 4f electrons held in the core, so their moment and levels are left out. Its PAW file is pslibrary's, regenerated with an added f projector that was set by agreement with VASP."], "structure": {"cell": {"a": 10.054, "b": 3.409, "c": 11.91}, "sites": [["Sr", "4c", 0.2479, 0.25, 0.1496], ["Dy", "4c", 0.0765, 0.25, 0.8892], ["Dy", "4c", 0.0782, 0.25, 0.3883], ["O", "4c", 0.0739, 0.25, 0.5778], ["O", "4c", 0.2879, 0.25, 0.8247], ["O", "4c", 0.3738, 0.25, 0.5195], ["O", "4c", 0.4861, 0.25, 0.2836]], "relaxed_in": "r²SCAN", "starting_structure": "a calculated one from the Materials Project"}, "values": {"band_gap_eV": 5.23, "gap_type": "direct", "valence_top_at": "Γ", "conduction_bottom_at": "Γ", "least_direct_gap_eV": 5.23}, "ground_state": {"method": "r²SCAN", "program": "our DFT code", "energy_above_hull_meV_per_atom": 0, "band_gap_eV": 4.23, "magnetic_order_without_4f_moments": "none"}, "notes_on_the_results": {"on_the_method": {"known_error": "In our tests on crystals other than halides to which it gave 4 to 6 eV, HSE06 missed 14 measured band gaps by 0.4 eV on average, nearly always too narrow, and 28 edges of absorption by as much, either way."}}, "run_times": {"this_property": ["Our DFT code, HSE06 single point with band energies (28 atoms, 12 k-points, bands at 5 k-points): 4.2 min on 16 vCPUs (AMD EPYC)."]}}